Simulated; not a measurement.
{"formula": "Ba2Ga3Al", "space_group": "Fmmm", "property": "Bader charges", "method": {"name": "r²SCAN, with Bader's analysis of the density", "program": "our DFT code", "known_error": "In our tests on over 100 crystals, our DFT code's and VASP's mean charges of an element differed by 0.01 e in the median, and by about 0.3 e at most, in perchlorates, where our DFT code's match a calculation with all the electrons."}, "notes": ["A Bader charge is not an oxidation state: in a salt it's usually smaller, and in an alloy it also counts how the atoms share the space.", "Our own script averages the atoms' charges, and gives any maximum of the density on a bond between two like atoms of a non-metal or metalloid to those atoms.", "Electrons between the atoms, as in an electride, count as an atom's unless the density has a maximum there."], "structure": {"cell": {"a": 8.879, "b": 10.338, "c": 15.399}, "sites": [["Ba", "8f", 0.25, 0.25, 0.25], ["Ba", "8h", 0, 0.2468, 0], ["Ga", "8i", 0, 0, 0.1658], ["Ga", "16n", 0.2486, 0, 0.0826], ["Al", "8i", 0, 0, 0.3336]], "relaxed_in": "r²SCAN", "starting_structure": "a calculated one from the Alexandria database"}, "values": {"mean_charges_e": {"Ba": 1.23, "Ga": -0.98, "Al": 0.48}, "mean_basin_volumes_Å3": {"Ba": 30.2, "Ga": 31.4, "Al": 22.3}}, "ground_state": {"method": "r²SCAN", "program": "our DFT code", "energy_above_hull_meV_per_atom": 13, "magnetic_order": "none"}, "run_times": {"this_property": ["Our DFT code, r²SCAN single point with Bader charges (12 atoms, 288 k-points): 16 s on 16 vCPUs (AMD EPYC)."]}}